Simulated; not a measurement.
{"fragment": "SiOH", "formula": "SiHO", "face": "Mo(111)", "about": "Part of a network of reactions for the thermal atomic layer deposition of Mo on itself. The slab was cut from the crystal at rev-vdW-DF2's lattice (a = 3.149 Å), and is 9.7 Å thick, with its lowest 50% of atoms held. In rev-vdW-DF2 its surface energy is 8% above that of the lowest face that was tried, (110). In rev-vdW-DF2's tests of this slab with Cl, CO and an adatom, a finer k-mesh than the energies' moved an energy of adsorption by up to 0.03 eV (1.5%), a wider cell (where the site was the same) by 0.010 eV (0.6%), and more held layers by 0.06 eV (3.7%), where the percentages are of those energies' mean size.", "method": "Plane-wave PAW DFT. rev-vdW-DF2 made the structures and vibrations, from starts that learned potentials proposed, and r²SCAN+rVV10, optB88-vdW and RPBE are single points on those structures. optB88-vdW is close kin to rev-vdW-DF2, so their agreement shows little, and RPBE has no dispersion, so it binds large fragments too weakly. A star marks what is adsorbed. Each fragment is alone in its cell on a clean face, where a film that grows is crowded and rough. Energies are electronic, with no zero-point energy unless they say so. The slab is Mo84, with its lowest 42 atoms held, in a cell of 1.20 nm² by 25 Å, with a dipole correction. Its k-mesh is 2×2 shifted for structures and 3×3 shifted for energies, which are extrapolated from a Gaussian smearing of 0.2 eV. Each energy had a search for lower electronic states. rev-vdW-DF2's also tested for a magnet, and the other methods have spin only where it found one. Free molecules and solids were relaxed in rev-vdW-DF2 too, in cells and meshes of their own, and each method has one cutoff for them and the slab. Atoms count as bonded within 1.22 times the sum of their covalent radii plus 0.1 Å, and hollows of different stacking aren't told apart. Wavenumbers are with the slab held still, so by the reduced mass the stretch of a bond to one of its atoms is too low, by up to about half where that atom is much the lighter.", "search": "The learned potential PET-MAD relaxed 40 starts, which were made by docking it at random sites. It then tried 16 changes to the lowest. Another learned potential relaxed 96 more starts. DFT relaxed 2 of the proposed structures.", "known_errors": ["Against 9 binding energies of H, O and small molecules on Ru, Rh and Ir, derived from measurements, the mean absolute error was 0.33 eV (29% of the mean size) in rev-vdW-DF2, 0.49 (43%) in r²SCAN+rVV10, 0.33 (29%) in optB88-vdW and 0.29 (25%) in RPBE. In rev-vdW-DF2, all of them were too strong. RPBE's error is mostly that of NH₃ and two alkanes, which it binds too weakly or not at all. In rev-vdW-DF2, 7 differences between them of over 0.2 eV (0.61 on average) were 25% off, and 100% had the right sign. So rev-vdW-DF2 missed our pass mark (0.2 eV and 25%, with differences under 50% off and 85% right in sign). Trends between faces are barely tested. No measured case had a halogen, a precursor or a large ligand, or was on Mo or a compound.", "A random 75 early fragments were searched again, about three times as hard and from another seed. In rev-vdW-DF2 that found a state over 0.1 eV lower (3% of a mean formation energy) in 6 of them, by at most 0.8 eV. The larger ones among them had had about 50 to 65 starts on PET-MAD, where later ones have 112."], "first_starts_that_became_something_else_on_PET-MAD": {"OH* + Si*": 6}, "formation_energy_eV": {"reaction": "H2O(g) + SiH4(g) → SiOH* + 2.5 H2(g)", "rev-vdW-DF2": -2.7, "r²SCAN+rVV10": -2.92, "optB88-vdW": -2.56, "RPBE": -2.09, "range": "0.83 eV, 32% of their mean size (0.36 eV without RPBE)", "signs": "agree"}, "in_rev-vdW-DF2": {"bonded": "O to 1 Mo; Si to 7 Mo", "bonds_to_the_slab_Å": {"O1–Mo(s)": [2.24], "Si3–Mo(s)": [2.52, 2.63, 2.64, 2.81, 2.93, 3.03, 3.04]}, "own_bonds_Å": {"O1–H2": 0.98, "O1–Si3": 1.82}, "bader_charge_e": -0.57, "bader_charges_e": {"O1": -1.35, "H2": 0.56, "Si3": 0.23}, "work_function_eV": {"clean": 4.27, "with_it": 4.19}, "d_band_centre_of_the_bonded_atoms_when_clean_eV": -0.17, "largest_move_of_a_slab_atom_Å": 0.2, "wavenumbers_cm-1": "132 162 182 241 268 529 562 816 3568", "poses_and_their_eV_above_it_on_the_structures_mesh": [["O to 1 Mo; Si to 7 Mo", 0.0], ["O to 1 Mo; Si to 4 Mo", 1.17]], "structure_Å": "O1 0.00 0.00 1.97; H2 -0.07 -0.84 2.46; Si3 -1.43 0.29 0.88; Mo(s) 1.22 -0.22 0.09; Mo(s) -1.32 0.26 -1.64; Mo(s) -3.86 0.76 -0.68; Mo(s) -0.50 -2.14 -0.70; Mo(s) 0.34 2.19 -0.70; Mo(s) -2.16 2.67 0.03; Mo(s) -2.99 -1.66 0.04"}, "run_times": ["a search for a fragment's poses with the learned potential PET-MAD (87 atoms): 324 s on 16 vCPUs (Intel Xeon).", "relaxations with a learned potential, and not DFT (87 atoms): 15 s on one shared H100.", "rev-vdW-DF2 relaxation of a slab, 3 runs (84 to 87 atoms): 71 to 401 s each on 16 vCPUs (AMD EPYC, Intel Xeon).", "rev-vdW-DF2 single point on a slab, with a search for lower electronic states, 3 runs (84 to 87 atoms): 55 to 1,235 s each on 16 vCPUs (AMD EPYC, Intel Xeon).", "r²SCAN+rVV10 single point on a slab, with a search for lower electronic states, 2 runs (84 to 87 atoms): 183 to 988 s each on 16 vCPUs (AMD EPYC, Intel Xeon).", "optB88-vdW single point on a slab, with a search for lower electronic states, 2 runs (84 to 87 atoms): 81 to 132 s each on 16 vCPUs (Intel Xeon).", "RPBE single point on a slab, with a search for lower electronic states, 2 runs (84 to 87 atoms): 92 to 168 s each on 16 vCPUs (AMD EPYC, Intel Xeon).", "rev-vdW-DF2 force constants of an adsorbate by finite differences in the DFT code (87 atoms): 467 s on 16 vCPUs (AMD EPYC)."]}